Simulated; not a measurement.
{"formula": "ZnPdF6", "space_group": "R-3", "property": "Seebeck coefficient against doping and temperature", "of": {"carriers": "holes"}, "method": {"name": "Boltzmann equation at a constant relaxation time, on r²SCAN's bands with spin–orbit coupling", "program": "The DFT code and BoltzTraP2 26.3.1"}, "notes": ["BoltzTraP2 interpolated the bands from 216 k-points that symmetry leaves distinct, and misses further points near the edges by about 1 meV.", "Each mass is that of one parabolic band with as many holes and the same conductivity or Seebeck coefficient.", "The values without an axis are for grains of all orientations side by side.", "While one sign of carrier conducts, the coefficient depends on how the relaxation time changes with energy, and not on its length. The second set of values has scattering in proportion to the density of states, which in doped crystals missed measurements by more, nearly always falling short, and sometimes had the wrong sign.", "Doping only moves the Fermi level in the static crystal's bands, which is crude at 10²¹ per cm³. Phonon drag and polarons are left out, and whether the crystal can be so doped or so heated isn't calculated.", "The remaining notes are on the crystal's structure and ground state.", "In our tests on compounds of Rh, Ir, Pd, Pt or Au with oxygen or a halogen, the gap in r²SCAN was typically 30 to 50% narrower than HSE06's, which may itself be too wide."], "caution": "Some of these results are doubtful; see the notes after them.", "values": {"net_doping_per_cm3": [1e+18, 1e+19, 1e+20, 1e+21], "seebeck_coefficient_microvolt_per_K": {"300 K": [755, 557, 360, 171], "600 K": [821, 623, 425, 227], "900 K": [856, 657, 459, 260]}, "seebeck_coefficient_with_scattering_by_density_of_states_microvolt_per_K": {"300 K": [696, 498, 301, 116], "600 K": [776, 578, 380, 184], "900 K": [822, 624, 426, 229]}, "seebeck_coefficient_by_axis_microvolt_per_K": {"a": {"300 K": [756, 557, 360, 171], "600 K": [823, 624, 426, 229], "900 K": [856, 658, 460, 261]}, "c": {"300 K": [754, 556, 359, 170], "600 K": [820, 622, 423, 226], "900 K": [855, 656, 458, 259]}}, "conductivity_over_relaxation_time_1e18_per_ohm_m_s": {"300 K": [0.0068, 0.068, 0.68, 6.3], "600 K": [0.0045, 0.044, 0.44, 4.1], "900 K": [0.0031, 0.031, 0.31, 2.9]}, "conductivity_over_relaxation_time_by_axis_1e18_per_ohm_m_s": {"a": {"300 K": [0.0059, 0.059, 0.58, 5.4], "600 K": [0.0038, 0.038, 0.38, 3.6], "900 K": [0.0027, 0.027, 0.27, 2.5]}, "c": {"300 K": [0.0088, 0.088, 0.87, 8.1], "600 K": [0.0057, 0.057, 0.56, 5.2], "900 K": [0.0039, 0.039, 0.39, 3.7]}}, "fermi_level_below_the_valence_band_top_eV": {"300 K": [-0.17, -0.11, -0.05, 0.03], "600 K": [-0.4, -0.28, -0.16, -0.03], "900 K": [-0.64, -0.47, -0.29, -0.1]}, "conductivity_mass_in_electron_masses": {"300 K": [4.1, 4.1, 4.1, 4.5], "600 K": [6.3, 6.3, 6.4, 6.8], "900 K": [9.2, 9.2, 9.2, 9.7]}, "seebeck_mass_in_electron_masses": {"300 K": [7.6, 7.6, 7.6, 7.4], "600 K": [6.3, 6.3, 6.3, 6.1], "900 K": [5.5, 5.5, 5.5, 5.3]}, "highest_power_factor_over_relaxation_time_1e10_W_per_m_K2_s": {"300 K": 18, "600 K": 21, "900 K": 20}, "doping_at_that_power_factor_per_cm3": {"300 K": 1e+21, "600 K": 1e+21, "900 K": 1e+21}, "seebeck_coefficient_at_that_power_factor_microvolt_per_K": {"300 K": 171, "600 K": 227, "900 K": 260}, "gap_of_these_bands_eV": 2.15}, "structure": {"cell": {"a": 4.954, "c": 13.646}, "sites": [["Zn", "3a", 0, 0, 0], ["Pd", "3b", 0, 0, 0.5], ["F", "18f", 0.0102, 0.3594, 0.2485]], "relaxed_in": "r²SCAN", "starting_structure": "a measured one from the Crystallography Open Database"}, "ground_state": {"method": "r²SCAN", "program": "dft", "energy_above_hull_meV_per_atom": 0, "magnetic_order": "none"}, "notes_on_the_results": {"notes": ["The bands have a gap of 2.15 eV, against a gap of 2.16 eV without spin–orbit coupling.", "Within 0.3 eV of their top, the valence bands have maxima at the zone-boundary point k = (0, 0.5, 1) (3 valleys), at Γ (one valley, 0.22 eV lower) and at a point near k = (0.43, −0.14, 1.31) (6 valleys, 0.26 eV lower). Here k is in the reciprocal axes of the conventional cell. Valleys with a barrier of under 15 meV between them count as one.", "The highest power factor is sought among the dopings of 10¹⁷ to 10²¹ per cm³ that give the coefficient the carriers' own sign, and leave the Fermi level within 0.5 eV of the gap. At 300, 600 and 900 K it is still rising at one of those limits."], "on_the_method": {"known_error": "In our only tests with gaps over 1 eV in r²SCAN, on three oxides and TiCoSb, whose gaps reach 2.2 eV, it fell short of all 14 measured coefficients, typically by a third."}}, "run_times": {"this_property": ["r²SCAN+SOC single point with band energies, 2 runs (8 atoms, 100 k-points): 10 s (bands at 74 k-points) and 13 s (bands at 166 k-points) on 16 vCPUs (AMD EPYC).", "BoltzTraP2, band interpolation and Boltzmann transport (8 atoms, 7 bands, 216 irreducible k-points): 6 s on 4 vCPUs (Intel Xeon).", "BoltzTraP2, band interpolation and search for valleys (8 atoms, 7 bands, 216 irreducible k-points): 3 s on 4 vCPUs (Intel Xeon).", "Together these used 6.7 vCPU-minutes."]}}